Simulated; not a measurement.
{"formula": "Sr2AuBi2", "space_group": "C2/m", "property": "orbital make-up of the electronic states", "method": {"name": "r²SCAN+rVV10, with Löwdin's projections of the states", "program": "our DFT code", "known_error": "In our tests on 61 crystals, our DFT code and VASP agreed within 0.05 eV on a centre and 1 point on a share nine times in ten, but another choice of orbitals often changes a share by 10 to 60% of itself, and typically moves a centre by 0.1 eV, or by 0.3 for an early metal's d and 0.7 for a metal's p."}, "notes": ["Our DFT code projects the states on free atoms' orbitals, made orthogonal by Löwdin's method, and our own script averages over energy, so counts and shares are approximate.", "A shell's centre is the mean energy of the middle 80% of its filled states, over all its element's atoms, and its marks are the means around their 10% and 90% points. Its count includes its share of the bonds, so a formally empty shell has one too.", "Energies are from the Fermi level, and states are counted down to −12 eV, or −17 for Bi 6s and Bi 6p. A shell may have gaps between its marks, so its centre is a mean and needn't be a level. Weight in a distant band can pull a mark far out, and the centre too.", "Densities of states are of both spins, and are converged to about 5%, except beside narrow peaks and in dips. Those at the Fermi level are averaged over about 0.1 eV, so beside a steep edge they take in its tail.", "The rest of the states lies in shells that aren't named, such as most elements' outer s, or in no orbital, as between the atoms. Most metals' empty p shells aren't projected on, so their neighbours' counts and shares take in part of that weight.", "The empty d shell of Sr is projected on for the shares, and not for the counts.", "The d shell of Sr is wide enough to take in part of the neighbours' states, so its weight at the Fermi level can be too high.", "These states are calculated without spin–orbit coupling, which would split Au 5d and Bi 6p."], "values": {"filled_shells": {"Au 5d": {"electrons_per_atom": 9.8, "centre_eV": -4.81, "lower_mark_eV": -5.3, "upper_mark_eV": -3.8}, "Bi 6s": {"electrons_per_atom": 1.9, "centre_eV": -10.94, "lower_mark_eV": -12.0, "upper_mark_eV": -7.7}, "Bi 6p": {"electrons_per_atom": 4.3, "centre_eV": -2.27, "lower_mark_eV": -5.1, "upper_mark_eV": -0.7}}, "states_at_the_fermi_level_per_eV_per_atom": 0.13, "mean_states_per_eV_per_atom_in_ranges_from_the_fermi_level": {"−1.5 to 0 eV": 0.45, "−0.3 to 0 eV": 0.14, "0 to 0.3 eV": 0.25, "0 to 1.5 eV": 0.4}, "shares_at_the_fermi_level_percent": {"Bi 6p": 55, "Sr 4d": 24, "Au 5d": 5, "Bi 6s": 5, "the rest": 11}, "states_at_the_fermi_level_per_eV_per_atom_of_its_element": {"Sr 4d": 0.08, "Au 5d": 0.036, "Bi 6s": 0.015, "Bi 6p": 0.18}}, "structure": {"cell": {"a": 12.065, "b": 4.743, "c": 12.311, "beta": 116.38}, "sites": [["Sr", "4i", 0.0505, 0, 0.3816], ["Sr", "4i", 0.3314, 0, 0.8301], ["Au", "4i", 0.3858, 0, 0.1745], ["Bi", "4i", 0.103, 0, 0.9503], ["Bi", "4i", 0.3262, 0, 0.3757]], "relaxed_in": "r²SCAN+rVV10", "starting_structure": "a calculated one from the Alexandria database"}, "ground_state": {"method": "r²SCAN+rVV10", "program": "our DFT code", "energy_above_hull_meV_per_atom": 71, "magnetic_order": "none"}, "notes_on_the_results": {"notes": ["Within 1.5 eV of the Fermi level the density of states, per eV and atom and averaged over about 0.1 eV, is highest (0.75) at −0.65 eV. It stays above half of that from −2.88 to −0.38 eV, which reaches beyond those 1.5 eV. Within 1.5 eV of the Fermi level it is lowest (0.11) at −0.10 eV.", "The remaining notes are on the crystal's structure and ground state.", "Spin–orbit coupling takes the ground state's density of states at the Fermi level from 0.13 to 0.17 per eV per atom."]}, "run_times": {"this_property": ["Our DFT code, r²SCAN+rVV10 single point with density of states, 2 runs (10 atoms, 8×8×8 k-mesh, 15×15×15 k-mesh for the density of states): 2.3 to 2.4 min each on 16 vCPUs (AMD EPYC).", "Of these, the runs added for the analysis of the shells (methods run: r²SCAN+rVV10) used 39 vCPU-minutes.", "Of these, the runs added for the analysis of the Fermi level (methods run: r²SCAN+rVV10) used 37 vCPU-minutes.", "A calculation may also rest on runs that weren't added for it."]}}